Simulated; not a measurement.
{"material": "β-Al₁.₅In₀.₅O₃/β-AlIn₀.₂₅Ga₀.₇₅O₃ on β-AlIn₀.₂₅Ga₀.₇₅O₃(010)", "family": "junctions of β-Ga₂O₃'s alloys", "design": {"substrate": "beta-AlIn0.25Ga0.75O3", "face": "010", "first": "beta-Al1.5In0.5O3", "second": "beta-AlIn0.25Ga0.75O3"}, "junction": "β-Al₁.₅In₀.₅O₃/β-AlIn₀.₂₅Ga₀.₇₅O₃ on β-AlIn₀.₂₅Ga₀.₇₅O₃(010)", "structure": "β-gallia", "substrate": "β-AlIn₀.₂₅Ga₀.₇₅O₃", "face": "(010)", "method": {"program": "dft", "version": "0.2.0 for most permittivities and relaxations of superlattices", "settings": "PAW at 520 eV. Each layer is relaxed in r²SCAN as a strained bulk crystal. Its band edges are those of a dielectric-dependent hybrid, which is PBE0 with its share of exact exchange set once to the inverse of the layer's electronic permittivity in r²SCAN. r²SCAN adds the shifts from a finer k-mesh and from spin–orbit coupling. The potentials at the atoms of an r²SCAN superlattice line up the two layers, whose middles are held while the interfaces relax, and the barriers are the mean of its two interfaces'."}, "check_against_measurements": {"summary": "The barrier for electrons was compared with 10 measured junctions of β-(Al,Ga)₂O₃ on β-Ga₂O₃ (Bhuiyan et al., 2020, 2021 and 2023; Wakabayashi et al., 2018), each a valence offset from photoemission plus measured gaps, with up to 52% Al, which was rounded to eighths. Its mean error was 0.07 eV in a value and 0.12 eV in a change between two junctions, but nine of the ten come from one laboratory and are uncertain by 0.15 to 0.2 eV, and four are on (100), which isn't offered here since its calculated value depends by up to 0.2 eV on where the alloy's cell is cut. The barrier for holes, on which the type of alignment rests, failed its check, and the face's effect, alloys with In or more Al, other substrates and the gaps are unchecked.", "properties": {"barrier for electrons": {"bar": "met", "least_change_taken_as_resolved": "0.2 eV"}}, "failed": {"barrier for holes": "an error in a change of 0.133 eV, against a bar of 0.06 and 0.125 for predicting no change"}}, "warnings": "An alloy is one small ordered cell, the interfaces are undoped, and the atoms don't vibrate. Whether a layer could be grown, or would relax its strain, separate or take another structure, is untested.", "definitions": "The barrier for electrons is the second layer's conduction edge less the first's, and that for holes is the first's valence edge less the second's. Of the four methods, the last is the result, and the only one that the check against measurements speaks of. The substrate only sets the lattice in the plane. Strain is positive under tension, against a lattice that in an alloy is interpolated linearly between calculated ones.", "barriers_from_the_first_layer_into_the_second_eV": {"r²SCAN": {"electrons": -0.179, "holes": -0.047}, "HSE06": {"electrons": -0.119, "holes": -0.056}, "dielectric-dependent hybrid": {"electrons": -0.169, "holes": -0.171}, "that hybrid with spin–orbit coupling": {"electrons": -0.169, "holes": -0.172}}, "calculated_alignment": "straddling (type I)", "layers": [{"material": "β-Al₁.₅In₀.₅O₃", "is_an_ordered_model_of_an_alloy": true, "strains_along_the_cell_vectors_in_the_plane_percent": [-0.09, -0.57], "principal_strains_in_the_plane_percent": [-0.87, 0.04], "strain_along_the_growth_percent": 0.84, "mean_bonds_A": {"In–O": 2.135, "Al–O": 1.967, "Al–O in tetrahedra": 1.773}, "electronic_permittivity_r2scan": 3.22, "share_of_exact_exchange": 0.311, "orbitals_of_the_edges_r2scan": {"valence": {"O 2p": 0.969, "Al 3p": 0.02}, "conduction": {"O 2s": 0.285, "O 2p": 0.092, "In 5s": 0.313, "In 5p": 0.021, "Al 3s": 0.281, "Al 3p": 0.007}}, "gap_eV": {"r²SCAN": 3.723, "HSE06": 4.781, "dielectric-dependent hybrid": 6.136, "that hybrid with spin–orbit coupling": 6.138}, "structure_before_relaxing_A": {"symbols": ["O", "O", "O", "O", "O", "O", "O", "O", "O", "O", "O", "O", "In", "In", "Al", "Al", "Al", "Al", "Al", "Al"], "cell": [[5.767, 0.0, 0.0], [-2.839253, 11.878384, 0.0], [0.0, 0.0, 3.042598]], "positions": [[0.165893, 1.959933, 0.0], [2.75563, 2.05496, 0.0], [0.07385, 5.891679, 0.0], [2.853898, 5.986706, 0.0], [0.172117, 9.823424, 0.0], [2.761854, 9.918451, 0.0], [4.273524, 0.047514, 1.521299], [1.591743, 3.884232, 1.521299], [4.18148, 3.979259, 1.521299], [-1.253733, 7.899126, 1.521299], [1.336004, 7.994153, 1.521299], [-1.345777, 11.830871, 1.521299], [2.990816, 4.038651, 0.0], [-0.063069, 7.839734, 0.0], [1.356558, 1.900541, 1.521299], [1.57119, 9.977843, 1.521299], [4.329232, 1.069055, 0.0], [-1.401485, 10.80933, 0.0], [0.018141, 4.870138, 1.521299], [2.909606, 7.008247, 1.521299]]}, "structure_after_relaxing_A": {"symbols": ["O", "O", "O", "O", "O", "O", "O", "O", "O", "O", "O", "O", "In", "In", "Al", "Al", "Al", "Al", "Al", "Al"], "cell": [[5.767, 0.0, 0.0], [-2.839253, 11.878384, 0.0], [0.0, 0.0, 3.060537]], "positions": [[0.154942, 1.752219, 0.0], [2.714303, 1.851319, 0.0], [0.11361, 5.688043, -0.0], [2.814137, 6.190342, 0.0], [0.213445, 10.027065, -0.0], [2.772806, 10.126165, -0.0], [4.289598, 0.103523, 1.530269], [1.417041, 3.689691, 1.530269], [4.294956, 3.944424, 1.530269], [-1.367209, 7.933961, 1.530269], [1.510707, 8.188693, 1.530269], [-1.361851, 11.774861, 1.530269], [2.91407, 4.018443, -0.0], [0.013678, 7.859941, 0.0], [1.299762, 1.730074, 1.530269], [1.627985, 10.148311, 1.530269], [4.311602, 0.99754, 0.0], [-1.383854, 10.880844, -0.0], [0.026402, 4.782051, 1.530269], [2.901345, 7.096333, 1.530269]]}}, {"material": "β-AlIn₀.₂₅Ga₀.₇₅O₃", "is_an_ordered_model_of_an_alloy": true, "strains_along_the_cell_vectors_in_the_plane_percent": [0.0, 0.0], "principal_strains_in_the_plane_percent": [0.0, 0.0], "strain_along_the_growth_percent": -0.3, "mean_bonds_A": {"In–O": 2.127, "Al–O": 1.948, "Ga–O in tetrahedra": 1.837, "Al–O in tetrahedra": 1.793}, "electronic_permittivity_r2scan": 3.39, "share_of_exact_exchange": 0.295, "orbitals_of_the_edges_r2scan": {"valence": {"O 2p": 0.98, "Al 3p": 0.007}, "conduction": {"O 2s": 0.287, "O 2p": 0.093, "In 5s": 0.165, "Al 3s": 0.136, "Al 3p": 0.008, "Ga 4s": 0.297, "Ga 4p": 0.012}}, "gap_eV": {"r²SCAN": 3.497, "HSE06": 4.606, "dielectric-dependent hybrid": 5.796, "that hybrid with spin–orbit coupling": 5.796}, "structure_before_relaxing_A": {"symbols": ["O", "O", "O", "O", "O", "O", "O", "O", "O", "O", "O", "O", "In", "Al", "Al", "Al", "Ga", "Al", "Ga", "Ga"], "cell": [[5.767, 0.0, 0.0], [-2.839253, 11.878384, 0.0], [0.0, 0.0, 3.021]], "positions": [[0.165893, 1.959933, 0.0], [2.75563, 2.05496, 0.0], [0.07385, 5.891679, 0.0], [2.853898, 5.986706, 0.0], [0.172117, 9.823424, 0.0], [2.761854, 9.918451, 0.0], [4.273524, 0.047514, 1.5105], [1.591743, 3.884232, 1.5105], [4.18148, 3.979259, 1.5105], [-1.253733, 7.899126, 1.5105], [1.336004, 7.994153, 1.5105], [-1.345777, 11.830871, 1.5105], [2.990816, 4.038651, 0.0], [-0.063069, 7.839734, 0.0], [1.356558, 1.900541, 1.5105], [1.57119, 9.977843, 1.5105], [4.329232, 1.069055, 0.0], [-1.401485, 10.80933, 0.0], [0.018141, 4.870138, 1.5105], [2.909606, 7.008247, 1.5105]]}, "structure_after_relaxing_A": {"symbols": ["O", "O", "O", "O", "O", "O", "O", "O", "O", "O", "O", "O", "In", "Al", "Al", "Al", "Ga", "Al", "Ga", "Ga"], "cell": [[5.767, 0.0, 0.0], [-2.839253, 11.878384, 0.0], [0.0, 0.0, 3.011911]], "positions": [[0.17774, 1.760923, 0.0], [2.657158, 1.869027, 0.0], [0.135324, 6.05225, 0.0], [2.897963, 6.174111, 0.0], [0.14248, 9.848016, 0.0], [2.740309, 9.961091, 0.0], [4.241744, -0.058562, 1.505956], [1.449574, 3.752887, 1.505956], [4.366775, 3.938039, 1.505956], [-1.149983, 7.970535, 1.505956], [1.329035, 8.120868, 1.505956], [-1.397208, 11.716723, 1.505956], [2.956943, 4.051447, 0.0], [-0.007329, 7.940137, 0.0], [1.304517, 1.725999, 1.505956], [1.546488, 10.00626, 1.505956], [4.294578, 0.975095, 0.0], [-1.430703, 10.770304, 0.0], [0.063446, 4.992491, 1.505956], [2.958625, 7.216202, 1.505956]]}}], "superlattice": {"thicknesses_A": {"β-Al₁.₅In₀.₅O₃": 10.7, "β-AlIn₀.₂₅Ga₀.₇₅O₃": 10.5}, "atoms_held": [2, 5, 9, 12, 16, 19, 22, 25, 29, 32, 36, 39, 44, 47, 50, 53, 58, 61, 64, 67, 71, 74, 78, 81, 85, 88, 93, 96, 100, 103, 107, 110, 113, 116, 121, 124, 127, 130, 135, 138], "structure_before_relaxing_A": {"symbols": ["O", "O", "O", "O", "O", "O", "O", "O", "O", "O", "O", "O", "O", "O", "O", "O", "O", "O", "O", "O", "O", "O", "O", "O", "O", "O", "O", "O", "O", "O", "O", "O", "O", "O", "O", "O", "O", "O", "O", "O", "O", "O", "In", "In", "In", "In", "In", "In", "In", "Al", "Al", "Al", "Al", "Al", "Al", "Al", "Al", "Al", "Al", "Al", "Al", "Al", "Al", "Al", "Al", "Al", "Al", "Al", "Al", "Al", "O", "O", "O", "O", "O", "O", "O", "O", "O", "O", "O", "O", "O", "O", "O", "O", "O", "O", "O", "O", "O", "O", "O", "O", "O", "O", "O", "O", "O", "O", "O", "O", "O", "O", "O", "O", "O", "O", "O", "O", "O", "O", "In", "In", "In", "Al", "Al", "Al", "Al", "Al", "Al", "Al", "Al", "Al", "Al", "Al", "Ga", "Ga", "Ga", "Al", "Al", "Al", "Al", "Ga", "Ga", "Ga", "Ga", "Ga", "Ga", "Ga"], "cell": [[5.767, 0.0, 0.0], [-2.839253, 11.878384, 0.0], [0.0, 0.0, 21.253568]], "positions": [[0.154942, 1.752219, -0.0], [0.154942, 1.752219, 3.060537], [0.154942, 1.752219, 6.121074], [0.154942, 1.752219, 9.181611], [2.714303, 1.851319, 3.060537], [2.714303, 1.851319, 6.121074], [2.714303, 1.851319, 9.181611], [0.11361, 5.688043, -0.0], [0.11361, 5.688043, 3.060537], [0.11361, 5.688043, 6.121074], [0.11361, 5.688043, 9.181611], [2.814137, 6.190342, 3.060537], [2.814137, 6.190342, 6.121074], [2.814137, 6.190342, 9.181611], [0.213445, 10.027065, -0.0], [0.213445, 10.027065, 3.060537], [0.213445, 10.027065, 6.121074], [0.213445, 10.027065, 9.181611], [2.772806, 10.126165, 3.060537], [2.772806, 10.126165, 6.121074], [2.772806, 10.126165, 9.181611], [4.289598, 0.103523, 1.530269], [4.289598, 0.103523, 4.590806], [4.289598, 0.103523, 7.651343], [1.417041, 3.689691, 1.530269], [1.417041, 3.689691, 4.590806], [1.417041, 3.689691, 7.651343], [1.417041, 3.689691, 10.71188], [4.294956, 3.944424, 1.530269], [4.294956, 3.944424, 4.590806], [4.294956, 3.944424, 7.651343], [-1.367209, 7.933961, 1.530269], [-1.367209, 7.933961, 4.590806], [-1.367209, 7.933961, 7.651343], [-1.367209, 7.933961, 10.71188], [1.510707, 8.188693, 1.530269], [1.510707, 8.188693, 4.590806], [1.510707, 8.188693, 7.651343], [-1.361851, 11.774861, 1.530269], [-1.361851, 11.774861, 4.590806], [-1.361851, 11.774861, 7.651343], [-1.361851, 11.774861, 10.71188], [2.91407, 4.018443, -0.0], [2.91407, 4.018443, 3.060537], [2.91407, 4.018443, 6.121074], [2.91407, 4.018443, 9.181611], [0.013678, 7.859941, 3.060537], [0.013678, 7.859941, 6.121074], [0.013678, 7.859941, 9.181611], [1.299762, 1.730074, 1.530269], [1.299762, 1.730074, 4.590806], [1.299762, 1.730074, 7.651343], [1.627985, 10.148311, 1.530269], [1.627985, 10.148311, 4.590806], [1.627985, 10.148311, 7.651343], [1.627985, 10.148311, 10.71188], [4.311602, 0.99754, -0.0], [4.311602, 0.99754, 3.060537], [4.311602, 0.99754, 6.121074], [4.311602, 0.99754, 9.181611], [-1.383854, 10.880844, 3.060537], [-1.383854, 10.880844, 6.121074], [-1.383854, 10.880844, 9.181611], [0.026402, 4.782051, 1.530269], [0.026402, 4.782051, 4.590806], [0.026402, 4.782051, 7.651343], [2.901345, 7.096333, 1.530269], [2.901345, 7.096333, 4.590806], [2.901345, 7.096333, 7.651343], [2.901345, 7.096333, 10.71188], [0.17774, 1.760923, 12.217835], [0.17774, 1.760923, 15.229746], [0.17774, 1.760923, 18.241657], [2.657158, 1.869027, 12.217835], [2.657158, 1.869027, 15.229746], [2.657158, 1.869027, 18.241657], [2.657158, 1.869027, -0.0], [0.135324, 6.05225, 12.217835], [0.135324, 6.05225, 15.229746], [0.135324, 6.05225, 18.241657], [2.897963, 6.174111, 12.217835], [2.897963, 6.174111, 15.229746], [2.897963, 6.174111, 18.241657], [2.897963, 6.174111, -0.0], [0.14248, 9.848016, 12.217835], [0.14248, 9.848016, 15.229746], [0.14248, 9.848016, 18.241657], [2.740309, 9.961091, 12.217835], [2.740309, 9.961091, 15.229746], [2.740309, 9.961091, 18.241657], [2.740309, 9.961091, -0.0], [1.402491, 11.819822, 10.71188], [1.402491, 11.819822, 13.723791], [1.402491, 11.819822, 16.735702], [1.402491, 11.819822, 19.747613], [1.449574, 3.752887, 13.723791], [1.449574, 3.752887, 16.735702], [1.449574, 3.752887, 19.747613], [4.366775, 3.938039, 10.71188], [4.366775, 3.938039, 13.723791], [4.366775, 3.938039, 16.735702], [4.366775, 3.938039, 19.747613], [-1.149983, 7.970535, 13.723791], [-1.149983, 7.970535, 16.735702], [-1.149983, 7.970535, 19.747613], [1.329035, 8.120868, 10.71188], [1.329035, 8.120868, 13.723791], [1.329035, 8.120868, 16.735702], [1.329035, 8.120868, 19.747613], [-1.397208, 11.716723, 13.723791], [-1.397208, 11.716723, 16.735702], [-1.397208, 11.716723, 19.747613], [2.956943, 4.051447, 12.217835], [2.956943, 4.051447, 15.229746], [2.956943, 4.051447, 18.241657], [-0.007329, 7.940137, 12.217835], [-0.007329, 7.940137, 15.229746], [-0.007329, 7.940137, 18.241657], [-0.007329, 7.940137, -0.0], [1.304517, 1.725999, 10.71188], [1.304517, 1.725999, 13.723791], [1.304517, 1.725999, 16.735702], [1.304517, 1.725999, 19.747613], [1.546488, 10.00626, 13.723791], [1.546488, 10.00626, 16.735702], [1.546488, 10.00626, 19.747613], [4.294578, 0.975095, 12.217835], [4.294578, 0.975095, 15.229746], [4.294578, 0.975095, 18.241657], [-1.430703, 10.770304, 12.217835], [-1.430703, 10.770304, 15.229746], [-1.430703, 10.770304, 18.241657], [-1.430703, 10.770304, -0.0], [0.063446, 4.992491, 10.71188], [0.063446, 4.992491, 13.723791], [0.063446, 4.992491, 16.735702], [0.063446, 4.992491, 19.747613], [2.958625, 7.216202, 13.723791], [2.958625, 7.216202, 16.735702], [2.958625, 7.216202, 19.747613]]}, "structure_after_relaxing_A": {"symbols": ["O", "O", "O", "O", "O", "O", "O", "O", "O", "O", "O", "O", "O", "O", "O", "O", "O", "O", "O", "O", "O", "O", "O", "O", "O", "O", "O", "O", "O", "O", "O", "O", "O", "O", "O", "O", "O", "O", "O", "O", "O", "O", "In", "In", "In", "In", "In", "In", "In", "Al", "Al", "Al", "Al", "Al", "Al", "Al", "Al", "Al", "Al", "Al", "Al", "Al", "Al", "Al", "Al", "Al", "Al", "Al", "Al", "Al", "O", "O", "O", "O", "O", "O", "O", "O", "O", "O", "O", "O", "O", "O", "O", "O", "O", "O", "O", "O", "O", "O", "O", "O", "O", "O", "O", "O", "O", "O", "O", "O", "O", "O", "O", "O", "O", "O", "O", "O", "O", "O", "In", "In", "In", "Al", "Al", "Al", "Al", "Al", "Al", "Al", "Al", "Al", "Al", "Al", "Ga", "Ga", "Ga", "Al", "Al", "Al", "Al", "Ga", "Ga", "Ga", "Ga", "Ga", "Ga", "Ga"], "cell": [[5.767, 0.0, 0.0], [-2.839253, 11.878384, 0.0], [0.0, 0.0, 21.253568]], "positions": [[0.143942, 1.734748, 0.018322], [0.156416, 1.734416, 3.055465], [0.154942, 1.752219, 6.121074], [0.151827, 1.73867, 9.175497], [2.717368, 1.863034, 3.039537], [2.714303, 1.851319, 6.121074], [2.710771, 1.854562, 9.184095], [0.13842, 5.978743, 0.118099], [0.143643, 5.719818, 3.097229], [0.11361, 5.688043, 6.121074], [0.142199, 5.756768, 9.078738], [2.86466, 6.247807, 3.028391], [2.814137, 6.190342, 6.121074], [2.875, 6.253904, 9.207848], [0.145142, 9.865138, 0.01264], [0.204817, 10.013579, 3.053702], [0.213445, 10.027065, 6.121074], [0.200708, 10.006245, 9.183806], [2.771235, 10.083922, 3.049704], [2.772806, 10.126165, 6.121074], [2.774103, 10.053406, 9.183756], [4.271335, 0.058002, 1.543225], [4.289598, 0.103523, 4.590806], [4.289216, 0.08702, 7.642902], [1.415592, 3.731052, 1.524343], [1.417041, 3.689691, 4.590806], [1.421478, 3.685695, 7.652291], [1.453078, 3.707434, 10.696728], [4.348248, 3.98932, 1.545796], [4.294956, 3.944424, 4.590806], [4.2956, 3.931618, 7.651046], [-1.27427, 7.938493, 1.332294], [-1.367209, 7.933961, 4.590806], [-1.37236, 7.96993, 7.657621], [-1.283231, 7.941483, 10.911783], [1.437402, 8.148888, 1.408029], [1.510707, 8.188693, 4.590806], [1.490683, 8.186174, 7.664709], [-1.369266, 11.752111, 1.516508], [-1.361851, 11.774861, 4.590806], [-1.367857, 11.767539, 7.658002], [-1.377983, 11.748157, 10.716095], [2.959997, 4.027181, 0.019066], [2.921853, 4.052235, 3.046756], [2.91407, 4.018443, 6.121074], [2.918752, 4.05918, 9.178327], [-0.014065, 7.860173, 3.006429], [0.013678, 7.859941, 6.121074], [-0.030768, 7.870407, 9.2371], [1.300266, 1.732328, 1.532379], [1.299762, 1.730074, 4.590806], [1.303306, 1.728371, 7.654918], [1.588627, 10.091195, 1.529879], [1.627985, 10.148311, 4.590806], [1.620932, 10.124402, 7.642677], [1.589042, 10.076105, 10.695305], [4.304024, 0.974881, 0.035492], [4.306428, 0.990599, 3.056721], [4.311602, 0.99754, 6.121074], [4.303225, 0.995016, 9.158617], [-1.395519, 10.874252, 3.056932], [-1.383854, 10.880844, 6.121074], [-1.40097, 10.86003, 9.180977], [0.056315, 4.885187, 1.533545], [0.026402, 4.782051, 4.590806], [0.0269, 4.771641, 7.624217], [2.932697, 7.161807, 1.492184], [2.901345, 7.096333, 4.590806], [2.898756, 7.120522, 7.650955], [2.925554, 7.167235, 10.741047], [0.184315, 1.773824, 12.211994], [0.17774, 1.760923, 15.229746], [0.176933, 1.754937, 18.248965], [2.659778, 1.866213, 12.230939], [2.657158, 1.869027, 15.229746], [2.659498, 1.870131, 18.242162], [2.715412, 1.851869, 0.012527], [0.130925, 6.024608, 12.179064], [0.135324, 6.05225, 15.229746], [0.148601, 6.043227, 18.258474], [2.860805, 6.156671, 12.175529], [2.897963, 6.174111, 15.229746], [2.896558, 6.173644, 18.248342], [2.86024, 6.158338, 0.051987], [0.142198, 9.868175, 12.220626], [0.14248, 9.848016, 15.229746], [0.139189, 9.851504, 18.259045], [2.734464, 10.04071, 12.218572], [2.740309, 9.961091, 15.229746], [2.730081, 9.986348, 18.259424], [2.739218, 10.043662, 0.013066], [1.428646, 11.901708, 10.634948], [1.399471, 11.836447, 13.713871], [1.402491, 11.819822, 16.735702], [1.402834, 11.87061, 19.823227], [1.446194, 3.757434, 13.725718], [1.449574, 3.752887, 16.735702], [1.450108, 3.743614, 19.768831], [4.319071, 3.901128, 10.689377], [4.36286, 3.955516, 13.717972], [4.366775, 3.938039, 16.735702], [4.364332, 3.968065, 19.761302], [-1.153337, 7.949071, 13.747976], [-1.149983, 7.970535, 16.735702], [-1.138112, 7.925554, 19.739575], [1.428218, 8.143383, 10.832415], [1.333383, 8.121374, 13.724453], [1.329035, 8.120868, 16.735702], [1.339071, 8.121681, 19.762673], [-1.392758, 11.724719, 13.733311], [-1.397208, 11.716723, 16.735702], [-1.384092, 11.729962, 19.750692], [2.946178, 4.03157, 12.220597], [2.956943, 4.051447, 15.229746], [2.958268, 4.045032, 18.248224], [-0.00541, 7.952753, 12.269581], [-0.007329, 7.940137, 15.229746], [-0.002683, 7.936591, 18.238967], [0.004569, 7.934342, -0.02952], [1.305815, 1.727737, 10.686222], [1.307152, 1.724438, 13.722913], [1.304517, 1.725999, 16.735702], [1.297287, 1.727688, 19.767575], [1.551181, 10.025741, 13.717409], [1.546488, 10.00626, 16.735702], [1.544246, 10.039179, 19.773202], [4.30249, 0.983825, 12.194001], [4.294578, 0.975095, 15.229746], [4.292858, 0.96332, 18.264096], [-1.420554, 10.799841, 12.21781], [-1.430703, 10.770304, 15.229746], [-1.432719, 10.7823, 18.248137], [-1.416213, 10.801711, 0.013659], [0.042267, 4.899391, 10.708901], [0.064782, 4.998556, 13.717762], [0.063446, 4.992491, 16.735702], [0.073681, 5.004684, 19.788247], [2.955764, 7.187994, 13.702427], [2.958625, 7.216202, 16.735702], [2.960177, 7.18575, 19.777664]]}}, "run_times": ["r²SCAN relaxation of a strained layer in the DFT code, 2 runs (20 atoms): 40 to 58 s each on 16 vCPUs (Intel Xeon).", "r²SCAN bands and permittivity of a strained layer in the DFT code, 2 runs (20 atoms): 96 to 128 s each on 16 vCPUs (AMD EPYC, Intel Xeon).", "r²SCAN, HSE06, dielectric-dependent hybrid and spin–orbit levels of a strained layer in the DFT code, 2 runs (20 atoms): 61 to 66 s each on 16 vCPUs (AMD EPYC).", "r²SCAN relaxation of the superlattice (140 atoms): 171 s on 16 vCPUs (Intel Xeon)."]}